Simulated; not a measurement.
{"step": "the O vacancy + H₂ → 2 H on its cations", "site": "a vacancy of O", "place": "1.1 Å into the amorphous Al₂O₃ from interface 1, β-Ga₂O₃(-201) under amorphous Al₂O₃", "stack": "amorphous Al₂O₃ on β-Ga₂O₃(-201)", "series": ["the reactions of one O vacancy (at O253, a vacancy of O) in a stack of amorphous Al₂O₃ on β-Ga₂O₃(-201), by the reagent", "the step the O vacancy + H₂ → 2 H on its cations, at the O vacancy of amorphous Al₂O₃ in a stack of amorphous Al₂O₃ on β-Ga₂O₃(-201), by its depth at interface 1, β-Ga₂O₃(-201) under amorphous Al₂O₃"], "model": "The clean cell has 270 atoms and is 10.6 × 10.6 Å in the plane. It repeats 14 Å of β-Ga₂O₃ and 11 Å of amorphous Al₂O₃, with no vacuum. The periodic stack has 14 Å of β-Ga₂O₃(-201), at its own lattice, and 11 Å of amorphous Al₂O₃, with two abrupt interfaces and no hydrogen. The glass was melted and quenched between the crystal's faces, with springs to keep the crystal whole, on the learned potential NEP89, and then annealed on the learned potential PET-MAD, while a restraint kept the layers from polarising along the normal. This one was chosen from 8 that r²SCAN relaxed, by their energies, gaps, built-in fields and odd coordinations. r²SCAN aged it by keeping whichever of 350 local disturbances lowered it, and relaxed its atoms and its period. It keeps a mean in-plane tension of 4 GPa, the interfaces' own included. It is one model of many possible local structures. The Al₂O₃ has partly ordered, following the crystal, with its O in five planes, so it is no true glass, though its band edges are taken as the glass's.", "method": "Plane-wave PAW DFT in our DFT code, with waves that fade out about a cutoff of 510 eV and end at 561, the one k-point (¼, ¼, ¼) and 0.01 eV of Gaussian smearing. A model of springs sketched routes for this step, with its possible partners and the sides from which they meet. A learned potential followed those, and proposed 2 routes. The meta-GGA r²SCAN took a single point at each one's top, and relaxed the ends of each, with all atoms free in a fixed lattice. It ran a climbing-image nudged elastic band of five inner images on 2 of them, and the one with about the lowest top is given, with a preference for the named bonds and for low ends. The screened hybrid HSE06 then relaxed that route's ends and band again. The values in the double range-separated hybrid HISS are single points on HSE06's structures. The values in r²SCAN+rVV10 and the GGA RPBE are single points on r²SCAN's structures. The periodic images of each stage's fitted dipole are removed by this study's own model of layered dielectrics. Every functional's start, top and end were solved with a search for lower electronic states. This is one step at one site of one model, and another mechanism can be lower. The energies have no vibrations, tunnelling or temperature.", "known_errors": "Against 10 measured activation energies of H₂'s reaction with dangling bonds and of the H's loss, with zero-point terms, HSE06 was 0.35 eV off on average (16% of their size). That missed our marks, but beat predicting no change between like cases. The others' mean misses were: HISS 0.36 eV (17%), r²SCAN 0.39 eV (18%). At the Si and Ge of a channel, its barriers counted from H₂ in the gas were on average 0.33 eV too low (21%), and its energies to free an H atom 0.48 eV too high (18%). Some of the measured barriers count from H₂ dissolved in the oxide, which could move that first error by 0.1 eV (6%) either way. Those are all in Si, SiGe, SiC or SiO₂, and no other material's, passivant's or step's energy was checked. In 162 cases drawn at random, a wider search from another seed found a top over 0.1 eV lower in r²SCAN for 11, by up to 1.05 eV (65% of its barrier). In 124 cases, VASP's r²SCAN barrier on the same structures differed by 0.01 eV on average (0.9%). A site alone was relaxed once from the clean stack's structure, with no search for lower forms. ", "conventions": "The reaction energy is the end's less the start's. Each is this route's own local minimum, with the reactants or the products side by side, and their lowest form can lie well under it. Atoms keep their numbers in the clean stack, but for added ones and the site's own H, which follow those, and z runs across the layers. Each near atom is given in one periodic image, so a bond may cross the cell's edge. An IAO charge is an atom's charge in our DFT code's intrinsic atomic orbitals.", "bonds_in_HSE06": {"broken": ["Al153–Al161", "H271–H272"], "formed": ["Al153–H272", "Al161–H271", "Al181–H271"]}, "barrier_eV": {"HSE06": 0.41, "HISS": 0.42, "r²SCAN": 0.37, "r²SCAN+rVV10": 0.39, "RPBE": 0.47}, "reverse_barrier_eV": {"HSE06": 2.56, "HISS": 2.81, "r²SCAN": 2.62, "r²SCAN+rVV10": 2.59, "RPBE": 2.33}, "reaction_energy_eV": {"HSE06": -2.16, "HISS": -2.39, "r²SCAN": -2.25, "r²SCAN+rVV10": -2.2, "RPBE": -1.87}, "eV over the neutral site alone and H₂ in the gas": {"start": {"HSE06": 1.45, "HISS": 1.4, "r²SCAN": 1.44, "r²SCAN+rVV10": 1.33, "RPBE": 1.88}, "top": {"HSE06": 1.86, "HISS": 1.82, "r²SCAN": 1.81, "r²SCAN+rVV10": 1.72, "RPBE": 2.35}, "end": {"HSE06": -0.7, "HISS": -0.99, "r²SCAN": -0.81, "r²SCAN+rVV10": -0.87, "RPBE": 0.02}}, "agreement_of_the_functionals": {"spread_of_the_barrier": "0.10 eV, or 24% of HSE06's barrier", "all_give_the_reaction_energy_one_sign": true}, "paths": {"HSE06": {"distance_along_it_angstrom": [0.0, 0.64, 1.39, 2.07, 2.86, 3.63, 4.4], "uncorrected_energy_eV": [0.0, 0.11, 0.35, 0.41, -0.22, -1.89, -2.16], "lengths_angstrom": {"Al153–Al161": [2.83, 2.83, 2.86, 2.89, 3.03, 3.25, 3.35], "Al153–H272": [3.04, 2.74, 2.52, 2.38, 1.87, 1.56, 1.59], "Al161–H271": [2.14, 2.12, 2.15, 2.12, 1.94, 1.66, 1.66], "Al181–H271": [2.84, 2.49, 2.05, 1.79, 1.64, 1.68, 1.72], "H271–H272": [0.75, 0.76, 0.78, 0.81, 1.17, 1.71, 1.91]}}, "r²SCAN": {"distance_along_it_angstrom": [0.0, 0.63, 1.21, 1.89, 2.7, 3.5, 4.27], "uncorrected_energy_eV": [0.0, 0.09, 0.28, 0.37, -0.76, -2.02, -2.25], "lengths_angstrom": {"Al153–Al161": [2.83, 2.84, 2.86, 2.9, 3.05, 3.3, 3.33], "Al153–H272": [3.03, 2.73, 2.55, 2.34, 1.73, 1.55, 1.59], "Al161–H271": [2.14, 2.12, 2.13, 2.13, 1.88, 1.64, 1.66], "Al181–H271": [2.85, 2.51, 2.16, 1.81, 1.67, 1.66, 1.71], "H271–H272": [0.75, 0.76, 0.78, 0.83, 1.36, 1.74, 1.91]}}}, "hydrogen's_vibrations_in_r²SCAN": {"moving_atoms_with_all_others_held": ["H271", "H272"], "harmonic_modes_per_cm": {"start": [357, 572, 812, 961, 1025, 4186], "top": ["190i", 568, 854, 1113, 1527, 3037], "end": [610, 860, 941, 1164, 1898, 2165], "H₂ in the gas": [4437]}, "zero_point_energy_to_add_eV": {"barrier": {"H": -0.05, "D": -0.036}, "top_over_H₂_in_the_gas": {"H": 0.17, "D": 0.12}, "reverse_barrier": {"H": -0.033, "D": -0.024}, "reaction_energy": {"H": -0.017, "D": -0.012}}}, "rates": {"about": "Estimates as (kT/h) exp(−barrier/kT), with any zero-point term above, and with no entropy or tunnelling. They are for atoms that already lie as at that end, so the supply of a reactant isn't in them. A barrier under 0.15 eV has none, nor has a path with no top between its ends, or an end that is held or that lies over a dip. The isotope ratio is from the harmonic partition functions of the modes above. An error of 0.1 eV is a factor of 18 at 125 °C, and of 6 at 400 °C.", "forward at 125 °C": {"log10_per_second": {"HSE06": 8.4, "HISS": 8.2, "r²SCAN": 8.9, "r²SCAN+rVV10": 8.6, "RPBE": 7.6}, "spread_in_decades": 1.3, "rate_over_that_with_D_for_every_moving_H": 2.0}, "forward at 400 °C": {"log10_per_second": {"HSE06": 10.5, "HISS": 10.4, "r²SCAN": 10.8, "r²SCAN+rVV10": 10.6, "RPBE": 10.0}, "spread_in_decades": 0.8, "rate_over_that_with_D_for_every_moving_H": 1.8}, "reverse at 125 °C": {"log10_per_second": {"HSE06": -19.1, "HISS": -22.2, "r²SCAN": -19.8, "r²SCAN+rVV10": -19.4, "RPBE": -16.2}, "spread_in_decades": 6.0, "rate_over_that_with_D_for_every_moving_H": 1.4}, "reverse at 400 °C": {"log10_per_second": {"HSE06": -5.8, "HISS": -7.6, "r²SCAN": -6.2, "r²SCAN+rVV10": -6.0, "RPBE": -4.1}, "spread_in_decades": 3.5, "rate_over_that_with_D_for_every_moving_H": 1.3}}, "electrons_in_HSE06": {"gap of β-Ga₂O₃, eV": 4.19, "start": {"iao_charges": {"H271": 0.07, "H272": 0.03, "Al161": 0.91, "Al153": 0.94, "Al181": 1.25}, "localised orbitals over the valence edge of β-Ga₂O₃": [{"eV": 2.48, "spin": "both", "filling": 1.0, "largest_shares": {"Al153": 0.27, "Al161": 0.24, "H272": 0.07, "O211": 0.05}}]}, "top": {"iao_charges": {"H271": 0.02, "H272": 0.04, "Al161": 1.02, "Al153": 0.88, "Al181": 1.27}, "localised orbitals over the valence edge of β-Ga₂O₃": [{"eV": 3.04, "spin": "both", "filling": 1.0, "largest_shares": {"Al153": 0.26, "Al161": 0.15, "H272": 0.14, "H271": 0.08}}]}, "end": {"iao_charges": {"H271": -0.29, "H272": -0.28, "Al161": 1.21, "Al153": 1.27, "Al181": 1.23}, "localised orbitals over the valence edge of β-Ga₂O₃": [{"eV": 0.64, "spin": "both", "filling": 1.0, "largest_shares": {"H271": 0.27, "H272": 0.18, "O250": 0.07, "O201": 0.06}}]}}, "ends_in_HSE06": {"start": [{"atom": "H271", "bonds_angstrom": {"H272": 0.751}}, {"atom": "H272", "bonds_angstrom": {"H271": 0.751}}, {"atom": "Al161", "bonds_angstrom": {"O221": 1.828, "O125": 1.842, "O256": 1.855, "Al153": 2.832}, "bond_angles_degrees": [91.5, 95.6, 102.3, 103.9, 116.1, 147.8]}, {"atom": "Al153", "bonds_angstrom": {"O121": 1.833, "O255": 1.843, "O201": 1.848, "Al161": 2.832}, "bond_angles_degrees": [96.0, 97.2, 98.1, 100.9, 115.3, 149.5]}, {"atom": "Al181", "bonds_angstrom": {"O210": 1.807, "O211": 1.865, "O240": 1.896, "O250": 1.913, "O233": 2.091}}], "end": [{"atom": "H271", "bonds_angstrom": {"Al161": 1.656, "Al181": 1.717}, "bond_angles_degrees": [151.3]}, {"atom": "H272", "bonds_angstrom": {"Al153": 1.592, "Al161": 1.816}, "bond_angles_degrees": [158.2]}, {"atom": "Al161", "bonds_angstrom": {"H271": 1.656, "O256": 1.789, "O221": 1.801, "H272": 1.816, "O125": 1.834}}, {"atom": "Al153", "bonds_angstrom": {"H272": 1.592, "O255": 1.771, "O121": 1.771, "O201": 1.776}, "bond_angles_degrees": [84.8, 98.9, 103.7, 109.8, 129.0, 133.5]}, {"atom": "Al181", "bonds_angstrom": {"H271": 1.717, "O210": 1.874, "O250": 1.886, "O211": 1.902, "O240": 1.905, "O233": 2.219}}]}, "near_atoms_in_HSE06_angstrom": {"start": {"H272": [-0.16, 0.93, 0.97], "H271": [0.45, 1.34, 1.11], "Al161": [0.14, 1.42, -1.0], "Al181": [0.97, -1.44, 0.76], "O211": [-0.8, -1.58, 1.34], "Al153": [-1.91, -0.53, -1.05], "O250": [1.84, -0.01, 1.69], "O256": [1.85, 1.9, -0.44], "O231": [-2.01, 1.3, 1.86], "O240": [2.5, -1.22, -0.34], "O221": [-0.89, 2.75, -0.28], "O144": [0.83, -1.41, -2.67], "O233": [0.29, -3.06, -0.36], "Al165": [-2.44, 2.06, 0.33], "Al162": [-1.84, -0.6, 2.48], "O125": [0.27, 1.41, -2.84], "O255": [-2.51, -2.21, -0.59], "O270": [-0.35, 0.27, 3.36], "Al163": [-0.66, 1.96, 2.78], "O201": [-3.25, 0.53, -0.35], "Al191": [3.15, 1.11, 0.89], "Ga60": [2.55, -1.02, -2.17], "O121": [-1.94, -0.73, -2.87], "Al166": [1.4, 0.09, 3.39], "O210": [1.86, -2.76, 1.62], "O246": [0.45, 3.23, 2.16], "Al182": [2.27, 3.56, -0.95], "O131": [-2.53, 2.05, -2.88], "Al154": [3.68, -2.38, 0.42], "Al179": [1.36, -4.3, 0.61], "Al171": [-4.13, -2.81, -1.05], "O132": [-4.73, -0.06, -2.93]}, "top, those over 0.1 Å from the start": {"H272": [0.0, 0.0, 0.0], "H271": [0.63, 0.22, 0.45], "Al161": [0.06, 1.54, -1.1], "Al181": [1.01, -1.48, 0.85], "Al153": [-2.04, -0.44, -1.14], "O231": [-1.84, 1.22, 1.73], "O144": [0.79, -1.35, -2.6], "Al165": [-2.39, 1.99, 0.24], "O201": [-3.39, 0.56, -0.38]}, "end, those over 0.1 Å from the start": {"H272": [-1.22, 0.53, -0.84], "H271": [0.54, -0.12, -0.47], "Al161": [0.34, 1.45, -0.96], "Al181": [0.98, -1.28, 0.71], "Al153": [-2.31, -0.58, -1.18], "O250": [1.75, 0.15, 1.68], "O256": [1.96, 2.0, -0.42], "O231": [-1.86, 1.22, 1.71], "O221": [-0.76, 2.69, -0.24], "Al165": [-2.35, 1.93, 0.18], "O201": [-3.45, 0.52, -0.36]}}, "other_routes_in_r²SCAN": ["Its top lies 1.46 eV under the given one's, and in it H271–H272 doesn't change as named."], "run_times": ["r²SCAN relaxation in our DFT code (270 atoms): 60 s on 16 vCPUs (AMD EPYC).", "r²SCAN single point with a search for lower states in our DFT code, 5 runs (269 to 271 atoms): 108 to 425 s each on 16 vCPUs (AMD EPYC, Intel Xeon).", "sketches of the reaction's routes from a model of springs: 3 s on 2 vCPUs (AMD EPYC).", "searches for saddles and their ends with a learned potential, and not DFT (271 atoms): 53 s on one shared H100.", "r²SCAN single point in our DFT code, 2 runs (271 atoms): 48 to 53 s each on 16 vCPUs (AMD EPYC, Intel Xeon).", "r²SCAN relaxation of a reaction's end in our DFT code, 6 runs (269 to 271 atoms): 60 to 219 s each on 16 vCPUs (AMD EPYC, Intel Xeon).", "r²SCAN elastic band in our DFT code, 2 runs (271 atoms): 438 to 1,189 s each on 16 vCPUs (AMD EPYC).", "HSE06 relaxation in our DFT code (270 atoms): 278 s on 16 vCPUs (AMD EPYC).", "HSE06 single point with a search for lower states in our DFT code (270 atoms): 558 s on 32 vCPUs (AMD EPYC).", "HSE06 relaxation of a reaction's end in our DFT code, 3 runs (269 to 271 atoms): 13 to 15 s each on one H200.", "HSE06 elastic band in our DFT code (271 atoms): 87 s on one H200.", "HSE06 single point with a search for lower states in our DFT code, 4 runs (269 to 271 atoms): 33 to 35 s each on one H200.", "HISS single point with a search for lower states in our DFT code, 4 runs (269 to 271 atoms): 48 to 57 s each on one H200.", "HISS single point with a search for lower states in our DFT code (270 atoms): 734 s on 32 vCPUs (AMD EPYC).", "RPBE single point with a search for lower states in our DFT code, 5 runs (269 to 271 atoms): 81 to 193 s each on 16 vCPUs (AMD EPYC, Intel Xeon).", "r²SCAN+rVV10 single point with a search for lower states in our DFT code, 5 runs (269 to 271 atoms): 118 to 299 s each on 16 vCPUs (AMD EPYC, Intel Xeon).", "r²SCAN displacements of hydrogen in our DFT code, 3 runs (271 atoms): 265 to 652 s each on 16 vCPUs (AMD EPYC, Intel Xeon)."]}